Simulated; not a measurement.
{"formula": "Ca2RhF8", "space_group": "C2/m", "property": "orbital make-up of the electronic states", "method": {"name": "r²SCAN, with Löwdin's projections of the states", "program": "our DFT code", "known_error": "In our tests on 61 crystals, our DFT code and VASP agreed within 0.05 eV on a centre and 1 point on a share nine times in ten, but another choice of orbitals often changes a share by 10 to 60% of itself, and typically moves a centre by 0.1 eV, or by 0.3 for an early metal's d and 0.7 for a metal's p."}, "notes": ["Our DFT code projects the states on free atoms' orbitals, made orthogonal by Löwdin's method, and our own script averages over energy, so counts and shares are approximate.", "A shell's centre is the mean energy of the middle 80% of its filled states, over all its element's atoms, and its marks are the means around their 10% and 90% points. Its count includes its share of the bonds, so a formally empty shell has one too.", "What a shell has below the lowest energy that is counted, as in the 2s bands of N, O and F, is left out, so its count can be short.", "Energies are from the valence-band top, and states are counted down to −12 eV. A shell may have gaps between its marks, so its centre is a mean and needn't be a level. Weight in a distant band can pull a mark far out, and the centre too.", "The shares of the highest filled and the lowest empty state are means over any states that are degenerate with them. Those within 0.3 eV can differ, since a flatter band nearby can outweigh that state.", "The rest of the states lies in shells that aren't named, such as most elements' outer s, or in no orbital, as between the atoms. Most metals' empty p shells aren't projected on, so their neighbours' counts and shares take in part of that weight.", "The empty d shell of Ca is projected on for the shares, and not for the counts.", "The d shell of Ca is wide enough to take in part of the neighbours' states, so its weight in the filled states can be too high.", "The remaining notes are on the crystal's structure and ground state.", "r²SCAN can choose the wrong magnetic order, or give one to a crystal that really has none."], "caution": "The crystal's structure or ground state is in some doubt; see the notes after the results.", "values": {"filled_shells": {"Rh 4d": {"electrons_per_atom": 6.6, "centre_eV": -3.35, "lower_mark_eV": -6.6, "upper_mark_eV": -0.2}, "F 2p": {"electrons_per_atom": 5.6, "centre_eV": -3.28, "lower_mark_eV": -5.7, "upper_mark_eV": -1.6}}, "shares_within_0.3_eV_of_the_valence_band_top_percent": {"Rh 4d": 60, "F 2p": 39, "Ca 3d": 1, "the rest": 1}, "shares_within_0.3_eV_of_the_conduction_band_bottom_percent": {"Rh 4d": 65, "F 2p": 33, "Ca 3d": 1, "the rest": 1}, "shares_of_the_highest_filled_state_percent": {"Rh 4d": 60, "F 2p": 38, "the rest": 1}, "shares_of_the_lowest_empty_state_percent": {"Rh 4d": 64, "F 2p": 33, "Ca 3d": 1, "the rest": 1}, "other_spins_edge_below_the_valence_band_top_eV": 0.28, "other_spins_edge_above_the_conduction_band_bottom_eV": 1.9, "top_and_bottom_have_opposite_spins": false}, "structure": {"cell": {"a": 9.57, "b": 7.263, "c": 4.509, "beta": 109.64}, "sites": [["Ca", "4i", 0.3434, 0, 0.6417], ["Rh", "2a", 0, 0, 0], ["F", "4i", 0.1217, 0, 0.7508], ["F", "4i", 0.4092, 0, 0.1916], ["F", "8j", 0.1341, 0.1813, 0.2617]], "relaxed_in": "r²SCAN", "starting_structure": "a calculated one from the Alexandria database"}, "ground_state": {"method": "r²SCAN", "program": "our DFT code", "energy_above_hull_meV_per_atom": 0, "magnetic_order": "ferromagnetic", "kind_of_order_is_decided_in_this_method": false}, "notes_on_the_results": {"notes": ["The remaining notes are on the crystal's structure and ground state.", "The magnetic order is undecided, since the lowest states are too close to rank with confidence.", "A distortion to a lower symmetry strains the crystal by up to 0.7% and shifts atoms by up to 0.04 Å, which is averaged out in the structure that is given.", "Without a U, the gap in r²SCAN of a compound with moments on an open d shell can be several times too narrow.", "The ground state leaves out spin–orbit coupling, which is strong on Rh, and can change or remove the moments, and with them the order and any gap."]}, "run_times": {"this_property": ["Our DFT code, r²SCAN single point with density of states, 2 runs (22 atoms, 105 k-points, 650-point k-mesh for the density of states, spin-polarised): 1.9 to 2.2 min each on 16 vCPUs (AMD EPYC).", "Of these, the runs added for the analysis of the shells (methods run: r²SCAN) used 30 vCPU-minutes.", "Of these, the runs added for the analysis of the band edges (methods run: r²SCAN) used 35 vCPU-minutes.", "A calculation may also rest on runs that weren't added for it."]}}